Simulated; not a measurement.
{"formula": "La4In5", "space_group": "P6_3/mcm", "property": "optical response and colour of a metal", "method": {"name": "r²SCAN", "program": "dft", "known_error": "In our tests on 21 metals, its reflectance near 633 nm missed the measured one by 4 percentage points in the median, but by 19 to 28 in copper, TiN and AuAl₂, and in an earlier test by 38 in VN."}, "notes": ["The spectrum is that of independent particles, without local fields or spin–orbit coupling. The free electrons' damping isn't calculated, but taken as 0.1 eV. The transitions between bands are smeared by 0.1 eV, and their lifetimes, which would smooth peaks and dips, are left out.", "A reflectance is a flat surface's at normal incidence, and the colour is that of its mirror reflection in daylight. They and ε are means over polarisations. The film is free-standing and has that mean ε, and the sunlight is AM1.5G. The sphere is far smaller than the wavelength, and a value for a range is a mean over photon energy.", "r²SCAN misplaces the f levels of La, so the transitions from or to them are unreliable.", "The lowest plasmon is taken as the first energy at which ε₁ rises through zero with an ε₂ under 2, or under 5 if that zero is sharp. The strongest peak of energy loss can lie far higher. Over 8 eV ε₁ often grazes zero, so the plasmon can be many eV wide, and another zero could have counted. Its energy hasn't been tested against measurement."], "values": {"unscreened_plasma_energy_of_free_electrons_eV": 2.39, "least_unscreened_plasma_energy_over_polarisations_eV": 2.09, "polarisation_of_plasmon_and_onset": "along c", "lowest_plasmon_eV": 11.67, "interband_onset_eV": null, "reflectance_percent": {"450 nm": 55, "550 nm": 64, "633 nm": 65, "650 nm": 65}, "permittivity_at_633_nm": {"ε1": -9.7, "ε2": 19}, "interband_ε2": {"0.5 eV": 91, "0.75 eV": 66, "1 eV": 47, "1.25 eV": 36, "1.5 eV": 31, "2 eV": 18, "3 eV": 8.0, "5 eV": 7.0}, "plasmonic_quality_−ε1/ε2_at_633_nm": 0.51, "colour_CIELAB": {"L*": 84, "a*": -2, "b*": 7, "C*": 8}, "sunlight_absorbed_by_an_opaque_piece_percent": 36, "daylight_through_a_10_nm_film_percent": 27, "width_of_hyperbolic_range_eV": 0.0, "absorption_of_a_small_sphere_in_water_um2_per_um3": {"400 to 700 nm": 23, "700 to 1350 nm": 4.3}, "mean_interband_ε2_from_800_to_2500_nm": 50}, "structure": {"cell": {"a": 9.717, "c": 6.738}, "sites": [["La", "2b", 0, 0, 0], ["La", "6g", 0.369, 0, 0.25], ["In", "4d", "1/3", "2/3", 0], ["In", "6g", 0.6955, 0, 0.25]], "relaxed_in": "r²SCAN", "starting_structure": "a calculated one from the Alexandria database"}, "ground_state": {"method": "r²SCAN", "program": "dft", "energy_above_hull_meV_per_atom": 109, "magnetic_order": "none"}, "notes_on_the_results": {"notes": ["The free electrons' plasma energy is 2.39 eV (2.1 across c and 2.9 along c). The plasmon is given for light polarised along c, where the crystal conducts best. With the transitions between bands, the lowest plasmon lies at 11.67 eV, where that polarisation's ε₁ rises through zero and ε₂, with the free electrons' part, is 0.32.", "For light polarised along c, the ε₂ of the transitions between bands is already over 1 at 0.3 eV, the lowest energy that is looked at, so no onset is given. A clear window, in which it stays under 1 just above the plasmon, is looked for only where the plasmon lies under 5 eV.", "At 633 nm, depending on the polarisation, it reflects 63% across c and 68% along c, a contrast of 5 points.", "The absorption of a small sphere of it in water has no strong, clear peak between 0.5 and 5 eV, but rises to 73 μm² per μm³ by 5 eV. The sphere's plasmon needs ε₁ near −3.5 and a small ε₂.", "From 0.57 eV to 0.76 eV, ε₁ is negative for one polarisation and positive for another, and that is the widest of several such stretches. But to count as hyperbolic it has to be larger in size than ε₂ in both, and no such range is 0.05 eV wide. Within that stretch it comes nearest at 0.68 eV, where ε is 4.5 + 72i across c and −9.5 + 61i along c."]}, "run_times": {"this_property": ["r²SCAN single point with independent-particle optics (18 atoms, 175 k-points, 354 bands, k·p interpolation between the k-points): 8.6 min on 4 vCPUs (Intel Xeon)."]}}